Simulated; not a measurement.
{"formula": "Y2Co3Ru", "space_group": "P6_3/mmc", "property": "Mössbauer parameters", "of": {"nucleus": "99Ru"}, "method": {"name": "r²SCAN", "program": "dft", "known_error": "In our tests its isomer shifts missed 11 measured ones by 0.06 mm/s on average, of a range of 1.9."}, "notes": ["The parameters are for atoms at rest. Velocities are for the γ ray of 89.4 keV. The coupling is eQVzz, for the excited level's tabulated quadrupole moment Q of +231 mb (Stone, IAEA, INDC(NDS)-0833, 2021).", "The hyperfine field rests on the calculated magnetic order, leaves out its orbital and dipolar parts, which can be as large, and isn't given as a value. In our tests on two oxides, with parallel spins, it was 0.9 and 2.9 times the measured one.", "The isomer shift is against Ru metal, from the density at the nucleus by a straight line that is fitted to the measured shifts of 11 sites. Four of those are complex ions, which we calculated in salts of our own choice. We haven't compared this nucleus's calculated couplings with measured ones.", "The gradients are those of the magnetic state, whose order, uneven filling of the orbitals or slight distortion can give a site a gradient or an asymmetry that the structure's symmetry forbids.", "The remaining notes are on the crystal's structure and ground state.", "r²SCAN puts the magnetic metals Cr, Fe and Co too low in energy beside many of their compounds, so one that has been made can seem unstable, most of all where that element is among its competing phases.", "r²SCAN can give a metal moments that are too large, or that the real one lacks, and can choose the wrong order."], "caution": "The crystal's structure or ground state is in some doubt; see the notes after the results.", "structure": {"cell": {"a": 4.969, "c": 9.021}, "sites": [["Y", "4f", "1/3", "2/3", 0.0696], ["Co", "6h", 0.8315, 0.663, 0.25], ["Ru", "2a", 0, 0, 0]], "relaxed_in": "r²SCAN", "starting_structure": "a calculated one from the Alexandria database"}, "values": {"sites": {"Ru": {"isomer_shift_mm_per_s": 0.06, "quadrupole_coupling_mm_per_s": -0.52, "Vzz_1e21_V_per_m2": -6.77, "asymmetry": 0, "Vzz_axis": "along c", "contact_hyperfine_field_T": null}}}, "ground_state": {"method": "r²SCAN", "program": "dft", "energy_above_hull_meV_per_atom": 47, "magnetic_order": "antiferromagnetic"}, "notes_on_the_results": {"notes": ["At Ru the calculation gives a contact hyperfine field of zero.", "By Löwdin's projections, Ru's d orbitals hold 7.59 electrons, and dxy + dx²−y² − (dxz + dyz)/2 − dz² is +0.24, with z along the axis of Vzz. These counts move charge from anions to cations, so they compare only between sites with like neighbours, and to about 0.03 electron. A positive imbalance makes Vzz more positive, but uneven p orbitals, which aren't counted, often outweigh it.", "The remaining notes are on the crystal's structure and ground state.", "Another structure of this formula, one from Alexandria in space group R-3m, lies 25 meV per atom below the crystal."]}, "run_times": {"this_property": ["r²SCAN single point with electric field gradients, 2 runs (12 atoms, spin-polarised): 36 s (1,183 k-points) and 41 s (600 k-points) on 16 vCPUs (AMD EPYC).", "r²SCAN single point (12 atoms, 600 k-points, spin-polarised): 46 s on 16 vCPUs (AMD EPYC).", "Together these used 33 vCPU-minutes."]}}